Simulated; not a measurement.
{"formula": "FrPdH", "space_group": "Cmcm", "property": "band gap", "method": {"name": "HSE06, without phonons or spin–orbit coupling, but for the values that name the coupling", "program": "dft", "known_error": "In our tests on nine compounds of Pd, Pt or Ir without moments, none an oxide, fluoride or chloride, HSE06 missed the measured gap by 0.3 eV on average, either way."}, "notes": ["HSE06's band edges were sought on its k-mesh, at points where the ground state's bands lie at or near their edges, and where its own levels pointed to a narrower gap. So a place that symmetry doesn't fix is usually taken from those bands, and is only rough.", "The change that spin–orbit coupling makes to the gap is from HSE06 made self-consistent with it.", "Coordinates of k are in the reciprocal axes of the conventional cell.", "The remaining notes are on the crystal's structure and ground state.", "Nearly all the compounds of Fr from which the hull is built are copies of like elements' compounds, so a missing competing phase is likelier than usual."], "structure": {"cell": {"a": 6.177, "b": 9.396, "c": 5.481}, "sites": [["Fr", "4c", 0, 0.3296, 0.25], ["Pd", "4a", 0, 0, 0], ["H", "4c", 0, 0.8872, 0.25]], "relaxed_in": "r²SCAN+rVV10", "starting_structure": "a guess, made by putting other elements into another crystal's structure, with its cell estimated from like compounds, by learned potentials and a fit to DFT's volumes"}, "values": {"band_gap_eV": 1.87, "gap_type": "indirect", "valence_top_at": "near k = (0.4, 0, 0.33)", "conduction_bottom_at": "zone-boundary point k = (0.5, 0.5, 0)", "least_direct_gap_eV": 1.96, "least_direct_gap_at": "zone-boundary point k = (0.5, 0.5, 0)", "band_gap_with_spin_orbit_eV": 1.79, "least_direct_gap_with_spin_orbit_eV": 1.87}, "ground_state": {"method": "r²SCAN+rVV10", "program": "dft", "energy_above_hull_meV_per_atom": 0, "band_gap_eV": 1.17, "band_gap_with_spin_orbit_eV": 1.12, "magnetic_order": "none"}, "run_times": {"this_property": ["HSE06 single point with band energies, 2 runs (6 atoms): 8 s (3×3×3 k-mesh, bands at 3 k-points) and 17 s (90 k-points, bands at 2 k-points) on 16 vCPUs (Intel Xeon).", "HSE06+SOC single point with band energies (6 atoms, 3×3×3 k-mesh, bands at 3 k-points): 6.0 min on 32 vCPUs (Intel Xeon).", "Together these used 3.3 vCPU-hours."]}}